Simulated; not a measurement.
{"formula": "NbSiTe", "space_group": "P4/nmm", "property": "one free layer's structure and bands, and the energy to peel it off the crystal", "method": {"name": "r²SCAN+rVV10", "program": "dft", "known_error": "In our tests its exfoliation energies lay within the wide scatter of measurements for three crystals and 35% under the one measurement for a fourth, and of gapless layers only graphene has been compared, whose work function it put 0.3 eV too low."}, "notes": ["The layer's values leave out spin–orbit coupling.", "The shortest contact between the crystal's layers is Te–Te.", "The layer was relaxed with about 14 Å of vacuum between its images, keeping its symmetry, and wasn't tested for distortions or unstable vibrations. Its cell is converged to about 0.3% by its stress, with any steps made between relaxations in fixed cells.", "The space group and the ground state are the bulk crystal's, as are the sizes of the errors in the later notes, though their warnings about the method hold for the layer too."], "structure": {"free_layer": {"layer_group_in_its_standard_setting": "p4/nmm", "cell": {"a": 3.534, "b": 3.534, "gamma": 90.0}, "columns": ["element", "x", "y", "height_Å"], "atoms": [["Nb", 0.5, 0.5, -1.969], ["Nb", 0.0, 0.0, 1.969], ["Si", 0.0, 0.5, 0.0], ["Si", 0.5, 0.0, 0.0], ["Te", 0.0, 0.0, -3.4], ["Te", 0.5, 0.5, 3.4]], "relaxed_in": "r²SCAN+rVV10"}, "bulk_crystal": {"origin_choice": 2, "cell": {"a": 3.534, "c": 10.098}, "sites": [["Nb", "2c", 0.25, 0.25, 0.1948], ["Si", "2a", 0.75, 0.25, 0], ["Te", "2c", 0.25, 0.25, 0.6635]], "relaxed_in": "r²SCAN+rVV10", "starting_structure": "a calculated one from the Alexandria database"}}, "values": {"exfoliation_energy_meV_per_Å2": 27.6, "exfoliation_energy_meV_per_atom": 57, "layer_band_gap_eV": 0.0, "layer_states_at_fermi_level_per_eV_per_atom": 0.42, "layer_work_function_eV": 4.47, "layer_magnetic_order": "none", "layer_thickness_between_outermost_nuclei_Å": 6.8, "layer_strain_when_freed_percent": 0.0, "layer_spacing_in_the_crystal_Å": 10.1, "shortest_contact_between_layers_Å": 4.14}, "ground_state": {"method": "r²SCAN+rVV10", "program": "dft", "energy_above_hull_meV_per_atom": 28, "magnetic_order": "none"}, "run_times": {"this_property": ["r²SCAN+rVV10 single point, 2 runs (6 atoms, 1,792 k-points): 8 to 13 s each on 16 vCPUs (AMD EPYC).", "r²SCAN+rVV10 single point, 4 runs (6 atoms, 256 k-points, cell with vacuum): from 12 s to 25 s (spin-polarised) on 4 vCPUs (AMD EPYC), summing to 70 s.", "r²SCAN+rVV10 relaxation in a fixed cell (6 atoms, 256 k-points, cell with vacuum, 5 steps): 9 s on 16 vCPUs (AMD EPYC).", "r²SCAN+rVV10 single point with band energies (6 atoms, 256 k-points, bands at 100 k-points, cell with vacuum): 9 s on 16 vCPUs (AMD EPYC).", "Together these used 15 vCPU-minutes."]}}